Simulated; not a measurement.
{"title": "On CdF₂(111), one Cd atom takes 1 py", "sort": "ligand addition", "process": "A model of a step in thermal atomic layer etching. Materials and reagents are varied systematically, so this pair needn't be a known or workable etch.", "surface": "CdF₂(111). The reacting atom is one of the top Cd atoms, chosen for its low coordination. It starts with 7 F as neighbours, of which no F is terminal.", "notation": "Each energy is that of its equation's right side less the left, so it's negative where energy is released. What isn't in square brackets is a gas. py is pyridine.", "series": [{"series": "On fluorides and fluorinated surfaces, a metal atom takes 1 py", "what_changes": "the surface", "here": "CdF₂(111)"}, {"series": "On the (111) face of a fluorite difluoride, a metal atom takes 1 py", "what_changes": "the compound", "here": "CdF₂"}, {"series": "On CdF₂(111), one Cd atom takes 1 of a neutral base", "what_changes": "the ligand", "here": "py"}, {"series": "On CdF₂(111), one Cd atom takes one py after another", "what_changes": "their number", "here": 1}], "method": {"slab": "The slab was cut from the crystal, at r²SCAN+rVV10's lattice, as a stoichiometric and nonpolar one whose ending the learned potential PET-MAD chose. Both its sides were relaxed in r²SCAN+rVV10 before its lowest atoms were held. For this record DFT relaxed all but the 24 held atoms of the slab's 108 (Cd₃₆F₇₂), in a periodic cell of 13.14 by 13.14 Å at 60° (1.50 nm²) that is 27.5 Å high.", "dft": "Plane-wave PAW DFT in our DFT code, with a cutoff of 570 eV (around which the plane waves fade out), the Γ point alone, Gaussian smearing of 0.02 eV and a dipole correction. Each gas is one molecule in a box, at the same cutoff. Structures were converged on r²SCAN+rVV10's own forces, to 0.03 eV/Å unless a doubt says otherwise, by our optimiser, in which a learned potential only chooses the next point. Each energy is then a single point with a search for lower electronic states, magnetic ones included. The values in HSE06-D3(BJ), rev-vdW-DF2, RPBE and ωB97M-V are such single points on r²SCAN+rVV10's structures, and not those methods' own minima or saddles. RPBE has no dispersion term, so can put a state that dispersion binds, as it does a large adsorbed molecule, far too high.", "search": "Each changed surface was searched with the potential PET-MAD-S 1.6, learned from r²SCAN without spin, with D3(BJ) added, in 144 to 480 relaxations from random starts, short hot dynamics, ligands placed anew and hops of anions. Only forms in which every ligand is whole and bonded to the reacting atom, and no other metal atom has moved by over 1.6 Å, were counted. Those counts include a deeper search, from new starts and with more moves of anions, for the surface without its Cd atom and 2 F. The vacancy was also searched without the limit on moves, which gained 0.1 eV at most. Molecules' shapes and spins were searched with the learned potential OrbMol-v2. DFT relaxed the lowest one or few of each, and its own lowest is given. A lower form may exist.", "crystal": "The bulk crystal is CdF₂ in the space group Fm-3m, relaxed in r²SCAN+rVV10, with a 7×7×7 mesh of k-points."}, "known_errors": ["This sort of step hasn't been checked against measurements on surfaces.", "A search with twice the effort and another seed led DFT to a form of one of the changed surfaces over 0.1 eV lower in 11 of 46 repeated cases (by up to 1.33 eV). Those repeats were made without any deeper search. On halides, slabs with 1.5 to 2.1 times the atoms changed 12 cases' energies by 0.076 eV on average (2.1% of their mean size), and by at most 0.22. VASP, on the same structures and where it found the same total moments, changed 26 cases' energies by 0.035 eV on average (1.3% of their mean size), and by at most 0.18. A finer k-mesh changed 24 cases' energies by 0.007 eV on average (0.2% of their mean size), and by at most 0.08.", "With two or more ligands on the atom, one search alone can miss a far lower form. ", "Molecules and crystals passed our check of the changes between like cases, against measured or tabulated enthalpies, which include the vibrations that these energies lack. r²SCAN+rVV10's mean errors, with their shares of the enthalpies' mean size, were 0.17 eV (5%) for 19 sublimations of halides, 0.10 eV (9%) for 13 gaseous dimers and adducts, 0.31 eV (33%) for 9 gas reactions that each exchange two to four F for Cl (half of it from InF₃ alone) and 0.33 eV (35%) for 4 reactions that form gaseous acetylacetonates. In the first two groups its values mostly lie above the enthalpies. On r²SCAN+rVV10's structures the four shares were 4, 8, 50 and 52% in HSE06-D3(BJ); 11, 10, 39 and 46% in rev-vdW-DF2; 43, 42, 41 and 53% in RPBE; 4, 5, 35 and 24% in ωB97M-V.", "Energies are electronic ones, extrapolated to no smearing, with no zero-point, thermal or entropy terms and no spin–orbit coupling. They hold for this slab and coverage, and the slab's size wasn't varied for this case.", "These are differences between minima. No barrier was calculated, nor any decomposition of the ligands, and each gas is the one written molecule, though some would condense or form larger ones."], "values": [{"quantity": "energy to take up the last ligand", "definition": "[the starting surface] + pyridine → [the surface with 1 py on its Cd atom]", "eV": {"r²SCAN+rVV10": -1.07, "HSE06-D3(BJ)": -1.03, "rev-vdW-DF2": -0.95, "RPBE": -0.26, "ωB97M-V": -1.01}, "agreement": "The 4 methods with dispersion agree on the sign, and span 0.12 eV, or 11% of r²SCAN+rVV10's value. RPBE, without dispersion, has the same sign as r²SCAN+rVV10."}, {"quantity": "energy for the atom to leave with its ligands", "definition": "[the surface with 1 py on its Cd atom] → [the surface without its Cd atom and 2 F] + CdF₂(py)", "eV": {"r²SCAN+rVV10": 4.85, "HSE06-D3(BJ)": 4.31, "rev-vdW-DF2": 3.85, "RPBE": 2.05, "ωB97M-V": 4.75}, "agreement": "The 4 methods with dispersion agree on the sign, and span 1.00 eV, or 21% of r²SCAN+rVV10's value. RPBE, without dispersion, has the same sign as r²SCAN+rVV10."}, {"quantity": "energy for the atom to leave as its plain halide", "definition": "[the starting surface] → [the surface without its Cd atom and 2 F] + CdF₂", "eV": {"r²SCAN+rVV10": 4.79, "HSE06-D3(BJ)": 4.23, "rev-vdW-DF2": 3.79, "RPBE": 2.42, "ωB97M-V": 4.73}, "agreement": "The 4 methods with dispersion agree on the sign, and span 1.00 eV, or 21% of r²SCAN+rVV10's value. RPBE, without dispersion, has the same sign as r²SCAN+rVV10."}, {"quantity": "energy of the whole removal from this site", "definition": "[the starting surface] + pyridine → [the surface without its Cd atom and 2 F] + CdF₂(py)", "eV": {"r²SCAN+rVV10": 3.78, "HSE06-D3(BJ)": 3.27, "rev-vdW-DF2": 2.91, "RPBE": 1.79, "ωB97M-V": 3.74}, "agreement": "The 4 methods with dispersion agree on the sign, and span 0.87 eV, or 23% of r²SCAN+rVV10's value. RPBE, without dispersion, has the same sign as r²SCAN+rVV10."}, {"quantity": "energy of the whole removal from the bulk crystal", "definition": "[one Cd atom's share of the bulk crystal] + pyridine → CdF₂(py)", "eV": {"r²SCAN+rVV10": 2.3, "HSE06-D3(BJ)": 2.01, "rev-vdW-DF2": 1.65, "RPBE": 0.88, "ωB97M-V": 2.23}, "agreement": "The 4 methods with dispersion agree on the sign, and span 0.65 eV, or 28% of r²SCAN+rVV10's value. RPBE, without dispersion, has the same sign as r²SCAN+rVV10."}], "states": {"about": "All of these are r²SCAN+rVV10's, unless a key names another method. An atom's number is its place in the cell, and a bonded neighbour is any atom within about 1.3 times the sum of the covalent radii. A slab's gap and edges are those of the whole thin slab at its k-points, surface states and underside included, so they aren't the material's own. Where a molecule has no bound empty level, its LUMO is a state of its box. The dipole is the whole cell's, and is positive where its positive end is on top. Numbers differ from state to state. Positions are those of the reacting atom, its ligands and their bonded neighbours, or of the atoms around a vacancy, with the vacuum along +z.", "each": [{"state": "the starting surface", "formula": "Cd₃₆F₇₂", "bonded_neighbours_Å": {"Cd30": "F82 2.32, F85 2.32, F83 2.33, F94 2.33, F49 2.33, F80 2.33, F92 2.33"}, "bonds_that_tie_it_to_the_surface_Å": {"Cd30": [2.32, 2.32, 2.33, 2.33, 2.33, 2.33, 2.33]}, "bader_charges_e": {"Cd30": 1.53}, "gap_eV": {"r²SCAN+rVV10": 3.99, "HSE06-D3(BJ)": 5.39}, "band_edges_from_the_vacuum_eV": {"r²SCAN+rVV10": {"highest_filled": -8.62, "lowest_empty": -4.63}, "HSE06-D3(BJ)": {"highest_filled": -9.58, "lowest_empty": -4.19}}, "dipole_e_Å": 0.01, "positions_Å": "Cd30 3.29 5.69 13.00; F49 1.09 5.69 12.21; F80 3.29 5.69 10.67; F82 4.38 3.79 12.22; F83 4.38 7.59 12.22; F85 2.19 7.59 13.78; F92 2.18 3.79 13.78; F94 5.47 5.69 13.78"}, {"state": "the surface with 1 py on its Cd atom", "formula": "Cd₃₆C₅H₅NF₇₂", "other_starts_relaxed_by_dft_lie_higher_by_eV": [0.0, 0.0], "bonded_neighbours_Å": {"Cd30": "N109 2.30, F82 2.31, F49 2.31, F83 2.33, F80 2.41, F92 2.48, F94 2.52, F85 2.53"}, "bonds_that_tie_it_to_the_surface_Å": {"Cd30": [2.31, 2.31, 2.33, 2.41, 2.48, 2.52, 2.53]}, "ligands'_bonds_to_metal_atoms_Å": ["py: N109–Cd30 2.30"], "rise_from_its_starting_place_Å": 0.14, "bader_charges_e": {"Cd30": 1.48, "N109": -1.28, "sum over the ligands": 0.14}, "gap_eV": {"r²SCAN+rVV10": 3.3, "HSE06-D3(BJ)": 4.13}, "band_edges_from_the_vacuum_eV": {"r²SCAN+rVV10": {"highest_filled": -7.03, "lowest_empty": -3.73}, "HSE06-D3(BJ)": {"highest_filled": -7.44, "lowest_empty": -3.31}}, "dipole_e_Å": 0.73, "positions_Å": "Cd30 3.28 5.68 13.14; F49 1.13 5.68 12.29; F80 3.29 5.69 10.73; F82 4.36 3.82 12.29; F83 4.36 7.56 12.31; F85 2.07 7.80 13.80; F92 2.08 3.61 13.82; F94 5.72 5.69 13.80; N109 3.39 5.89 15.42; C110 4.01 6.97 15.89; C111 4.14 7.24 17.24; C112 3.60 6.34 18.15; C113 2.95 5.21 17.67; C114 2.87 5.02 16.30; H115 4.42 7.66 15.15; H116 4.65 8.13 17.57; H117 3.68 6.52 19.21; H118 2.51 4.48 18.34; H119 2.38 4.16 15.86"}, {"state": "pyridine", "formula": "C₅H₅N", "bader_charges_e": {"N1": -1.24}}, {"state": "the surface without its Cd atom and 2 F", "formula": "Cd₃₅F₇₀", "other_starts_relaxed_by_dft_lie_higher_by_eV": [0.18, 0.27], "bonded_neighbours_Å": {"F79": "Cd29 2.22, Cd6 2.25, Cd28 2.25", "F82": "Cd30 2.22, Cd7 2.22, Cd29 2.38", "F48": "Cd24 2.19, Cd23 2.25, Cd6 2.33", "F81": "Cd34 2.19, Cd32 2.25, Cd28 2.33", "F90": "Cd32 2.18, Cd23 2.18", "Cd23": "F90 2.18, F48 2.25, F88 2.33, F73 2.34, F49 2.37, F78 2.39", "Cd32": "F90 2.18, F81 2.25, F93 2.33, F83 2.34, F80 2.37, F78 2.39", "Cd7": "F82 2.22, F44 2.24, F71 2.24, F86 2.27, F45 2.28, F91 2.31"}, "gap_eV": {"r²SCAN+rVV10": 3.49, "HSE06-D3(BJ)": 4.94}, "dipole_e_Å": 0.08, "positions_Å": "Cd7 3.45 9.62 12.95; Cd23 0.04 3.79 13.03; Cd32 3.27 1.93 13.03; F48 0.89 5.75 12.31; F79 3.29 5.69 10.60; F81 4.53 3.65 12.31; F82 4.47 7.74 12.34; F90 1.91 3.31 14.03"}, {"state": "CdF₂(py)", "formula": "CdC₅H₅NF₂", "bonded_neighbours_Å": {"Cd1": "F2 1.97, F3 1.97, N4 2.33"}, "bader_charges_e": {"Cd1": 1.33, "F2": -0.72, "F3": -0.72, "N4": -1.31}, "homo_lumo_gap_eV": {"r²SCAN+rVV10": 4.44, "HSE06-D3(BJ)": 5.7}, "positions_Å": "Cd1 7.40 9.01 9.29; F2 6.30 8.38 7.78; F3 8.13 9.81 10.93; N4 9.40 8.04 8.57; C5 10.52 8.18 9.30; C6 11.72 7.62 8.90; C7 11.77 6.90 7.72; C8 10.61 6.75 6.97; C9 9.44 7.34 7.43; H10 10.41 8.76 10.21; H11 12.61 7.76 9.52; H12 12.70 6.45 7.39; H13 10.61 6.19 6.04; H14 8.50 7.27 6.89"}, {"state": "CdF₂", "formula": "CdF₂", "bonded_neighbours_Å": {"Cd1": "F3 1.92, F2 1.92"}, "bader_charges_e": {"Cd1": 1.34, "F3": -0.67}}]}, "run_times": ["r²SCAN+rVV10 relaxation in our DFT code, with the learned potential PET-MAD choosing the steps, 10 runs (105 to 119 atoms): 30 to 218 s each on 16 vCPUs (AMD EPYC, Intel Xeon).", "r²SCAN+rVV10 single point in our DFT code, with a search for lower electronic states, 10 runs (105 to 119 atoms): 50 to 424 s each on 16 vCPUs (AMD EPYC, Intel Xeon).", "search for low forms with the learned potential PET-MAD and D3(BJ), 5 runs (105 to 119 atoms): 1,107 to 3,679 s each on 16 vCPUs (AMD EPYC, Intel Xeon).", "search for low forms with the learned potential PET-MAD and D3(BJ) (108 atoms): 2,340 s on 32 vCPUs (AMD EPYC).", "rev-vdW-DF2 single point in our DFT code, with a search for lower electronic states, 4 runs (105 to 119 atoms): 38 to 209 s each on 16 vCPUs (AMD EPYC, Intel Xeon).", "RPBE single point in our DFT code, with a search for lower electronic states, 4 runs (105 to 119 atoms): 29 to 45 s each on 16 vCPUs (AMD EPYC).", "HSE06-D3(BJ) single point in our DFT code, with a search for lower electronic states, 3 runs (105 to 108 atoms): 15 to 16 s each on one H200.", "ωB97M-V single point in our DFT code, with a search for lower electronic states, 3 runs (105 to 108 atoms): 32 to 40 s each on one H200.", "HSE06-D3(BJ) single point in our DFT code, with a search for lower electronic states (119 atoms): 18 s on one H100.", "ωB97M-V single point in our DFT code, with a search for lower electronic states (119 atoms): 39 s on one H100.", "search for a molecule's low forms with the learned potential OrbMol-v2, 3 runs (3 to 14 atoms): 15 to 45 s each on 8 vCPUs (AMD EPYC, Intel Xeon).", "r²SCAN+rVV10 relaxation of a molecule in our DFT code, with the learned potential OrbMol-v2 choosing the steps, 3 runs (3 to 14 atoms): 15 to 208 s each on 16 vCPUs (AMD EPYC, Intel Xeon).", "r²SCAN+rVV10 single point of a molecule in our DFT code, with a search for lower electronic states, 3 runs (3 to 14 atoms): 35 to 124 s each on 8 vCPUs (AMD EPYC).", "rev-vdW-DF2 single point of a molecule in our DFT code, with a search for lower electronic states, 3 runs (3 to 14 atoms): 21 to 49 s each on 8 vCPUs (AMD EPYC).", "RPBE single point of a molecule in our DFT code, with a search for lower electronic states, 3 runs (3 to 14 atoms): 9 to 30 s each on 8 vCPUs (AMD EPYC).", "HSE06-D3(BJ) single point of a molecule in our DFT code, with a search for lower electronic states, 2 runs (3 to 11 atoms): 26 to 37 s each on 8 vCPUs (AMD EPYC).", "ωB97M-V single point of a molecule in our DFT code, with a search for lower electronic states, 2 runs (3 to 11 atoms): 61 to 92 s each on 8 vCPUs (AMD EPYC).", "HSE06-D3(BJ) single point of a molecule in our DFT code, with a search for lower electronic states (14 atoms): 14 s on one H100.", "ωB97M-V single point of a molecule in our DFT code, with a search for lower electronic states (14 atoms): 20 s on one H100.", "r²SCAN+rVV10 single point of the bulk crystal in our DFT code, with a search for lower electronic states (3 atoms): 3 s on 16 vCPUs (AMD EPYC).", "rev-vdW-DF2 single point of the bulk crystal in our DFT code, with a search for lower electronic states (3 atoms): 5 s on 16 vCPUs (AMD EPYC).", "RPBE single point of the bulk crystal in our DFT code, with a search for lower electronic states (3 atoms): 4 s on 16 vCPUs (AMD EPYC).", "HSE06-D3(BJ) single point of the bulk crystal in our DFT code, with a search for lower electronic states (3 atoms): 40 s on 16 vCPUs (AMD EPYC).", "ωB97M-V single point of the bulk crystal in our DFT code, with a search for lower electronic states (3 atoms): 17 s on one H200."]}